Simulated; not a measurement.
{"formula": "C10H10N2", "space_group": "P2_1", "property": "effective masses", "method": {"name": "r²SCAN+rVV10 without spin–orbit coupling or phonons, as the bare bands' conductivity masses, averaged over each edge's carriers at 300 K", "program": "The DFT code and BoltzTraP2 26.3.1"}, "notes": ["A carrier's mass is the harmonic mean over directions.", "The distance to the next band is the least at one k-point, among the states within 0.1 eV of the edge.", "A density-of-states mass gives the effective density of states at 300 K, and can lie under the conductivity mass where a band isn't parabolic.", "Coordinates of k are in the reciprocal axes of the conventional cell.", "The remaining notes are on the crystal's structure and ground state.", "In a crystal of molecules, the gap in r²SCAN+rVV10 was typically 35 to 45% narrower than by G₀W₀ in our tests."], "values": {"electron_mass_mₑ": 17, "electron_masses_by_direction_mₑ": {"at 18° from [10−1]": 12, "along b": 15, "at 8° from [101]": 41}, "electron_density_of_states_mass_mₑ": 12, "effective_density_of_conduction_states_at_300_K_per_cm3": 1e+21, "conduction_bottom_at": "Γ", "distance_to_the_next_conduction_band_eV": 0.0, "hole_mass_mₑ": 9.5, "hole_masses_by_direction_mₑ": {"at 8° from [10−1]": 6.9, "at 18° from [101]": 9.3, "along b": 16}, "hole_density_of_states_mass_mₑ": 11, "effective_density_of_valence_states_at_300_K_per_cm3": 8.8e+20, "valence_top_at": "zone-boundary point k = (0, 0, 0.5)", "distance_to_the_next_valence_band_eV": 0.0}, "structure": {"cell": {"a": 5.416, "b": 8.501, "c": 8.684, "beta": 90.81}, "sites": [["C", "2a", 0.0208, 0, 0.4912], ["C", "2a", 0.05, 0.5423, 0.2359], ["C", "2a", 0.0947, 0.0691, 0.6328], ["C", "2a", 0.1383, 0.9628, 0.202], ["C", "2a", 0.164, 0.0227, 0.3644], ["C", "2a", 0.312, 0.1586, 0.6426], ["C", "2a", 0.3145, 0.0714, 0.115], ["C", "2a", 0.3322, 0.7436, 0.802], ["C", "2a", 0.3812, 0.1145, 0.3745], ["C", "2a", 0.4561, 0.1834, 0.5141], ["H", "2a", 0.0496, 0.4662, 0.8442], ["H", "2a", 0.1473, 0.4309, 0.5151], ["H", "2a", 0.2022, 0.8405, 0.196], ["H", "2a", 0.1826, 0.7453, 0.7167], ["H", "2a", 0.2166, 0.1753, 0.0697], ["H", "2a", 0.2538, 0.7182, 0.9143], ["H", "2a", 0.3663, 0.2101, 0.7522], ["H", "2a", 0.4112, 0.0145, 0.021], ["H", "2a", 0.3792, 0.7554, 0.4779], ["H", "2a", 0.421, 0.8595, 0.8049], ["N", "2a", 0.1714, 0.5168, 0.1295], ["N", "2a", 0.4927, 0.1216, 0.2348]], "relaxed_in": "r²SCAN+rVV10", "starting_structure": "a measured one from the Crystallography Open Database"}, "ground_state": {"method": "r²SCAN+rVV10", "program": "dft", "energy_above_hull_meV_per_atom": 187, "magnetic_order": "none"}, "notes_on_the_results": {"notes": ["The remaining notes are on the crystal's structure and ground state.", "Its volume ends 6% smaller than in the measured structure from which it began. The calculation leaves out thermal and zero-point expansion."], "on_the_method": {"known_error": "We have no test on crystals of molecules or on bands as narrow as its electrons' and holes', whose masses depend strongly on the functional, and whose real carriers often hop as small polarons."}}, "run_times": {"this_property": ["r²SCAN+rVV10 single point with band energies, 6 runs (44 atoms, 24 k-points): from 9 s (bands at 1 k-point) to 61 s (bands at 320 k-points) on 16 vCPUs (Intel Xeon), summing to 3.3 min.", "BoltzTraP2, band interpolation and Boltzmann transport (44 atoms, 6 bands, 340 irreducible k-points): 3 s on 4 vCPUs (AMD EPYC).", "Together these used 53 vCPU-minutes."]}}